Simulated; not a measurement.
{"formula": "BaPuO3", "space_group": "Pm-3m", "property": "magnetic ordering temperature, exchange couplings and magnons", "method": {"name": "r²SCAN+U (U = 1 eV on Pu) fit to collinear orders' energies, with a classical Monte Carlo", "program": "The DFT code and UppASD 6.0.2", "known_error": "Our tests had too few crystals with such spins to give its error."}, "notes": ["The couplings are from the energies of collinear orders, with the relaxed crystal held. 14 runs were made, in cells of up to 20 atoms. The k-meshes have 30 to 75 points. The order's distortion, which is averaged out of the structure, is left out of these runs too. It lowers the calculated order, so the model can understate that order's stability and its ordering temperature.", "The Curie–Weiss temperature is much rougher than an ordering temperature, and can have the wrong sign where couplings compete.", "With the same couplings, quantum spins S would have mean-field and Curie–Weiss temperatures (S + 1)/S times as large as these classical ones.", "With a U the couplings and magnons may still be too strong. Classical spins order too low, which can hide that in the temperature.", "The remaining notes are on the crystal's structure and ground state.", "A real form can lie above another if it is made at high pressure or temperature. DFT can also misrank two forms, as r²SCAN puts rutile above anatase, and hcp Co above bcc.", "With spin–orbit coupling a gap in r²SCAN+U is usually too narrow, so it needn't be nearer the real one than the gap without.", "r²SCAN+U can choose the wrong magnetic order, or give one to a crystal that really has none."], "caution": "The crystal's structure or ground state is in some doubt; see the notes after the results.", "structure": {"cell": {"a": 4.416}, "sites": [["Ba", "1a", 0, 0, 0], ["Pu", "1b", 0.5, 0.5, 0.5], ["O", "3c", 0, 0.5, 0.5]], "relaxed_in": "r²SCAN+U (U = 1 eV on Pu)", "starting_structure": "a calculated one from the Materials Project"}, "values": {"neel_temperature_K": null}, "ground_state": {"method": "r²SCAN+U", "program": "dft", "energy_above_hull_meV_per_atom": 43, "magnetic_order": "antiferromagnetic"}, "notes_on_the_results": {"notes": ["Because of the f moments of Pu, none of the figures below is given as a value.", "They are fitted to E = −Σ J e·e over pairs of unit vectors, so a positive J favours parallel spins. There are 4 couplings, out to 8.8 Å, which take in those of longer bonds. Of the couplings, 1 is too small to tell from none, and taken as none. The fit misses the energies by 0.05 meV per spin, where those energies span 7.2 meV per spin. The spins are Pu 4.0 μB, by the orders' net moments. Spin–orbit coupling is left out, and the functional describes the f moments of Pu badly, so what follows may be far from the truth.", "The chief couplings in meV, each with the first atom's number of such neighbours and how their spins lie: Pu–Pu −1.19 (6 at 4.42 Å, opposed), −0.15 (12 at 6.25 Å, parallel), +0.04 (6 at 8.83 Å, parallel).", "All of one atom's couplings add up to: Pu +5.52 meV. In such a sum each counts as positive where it favours this order. In the model, parallel spins lie 7.1 meV per spin above this order, with the structure held.", "In the model this order is stable against every small turn, so no spiral, canting or other order lies lower.", "In a classical Monte Carlo (UppASD) it orders at 14 K, against 21 K in mean field. The Curie–Weiss temperature is −34 K for these classical spins.", "Magnons, by UppASD's linear spin-wave theory without anisotropy: their band is 2.9 meV wide, and long waves travel at 1.1 km/s.", "The remaining notes are on the crystal's structure and ground state.", "The crystal lies 43 meV per atom above another structure of this formula, a measured one (COD 2107061) in space group Pnma.", "The ground state's moments on plutonium are the spins alone, without the orbital moments that spin–orbit coupling brings. The real moments on plutonium, and their order, may be quite different, or they may vanish.", "In rougher runs, whose k-points may differ, another magnetic order lies only 1.5 meV per Pu above the one that is given, and has a gap in r²SCAN+U that is about 0.3 eV narrower.", "An order of the f orbitals strains the crystal by up to 0.7%, which is averaged out in the structure that is given."]}, "run_times": {"this_property": ["r²SCAN+U single point, 14 runs (spin-polarised): from 17 s (10 atoms, 4×4×4 k-mesh) to 71 s (20 atoms, 36 k-points) on 4 vCPUs (AMD EPYC), summing to 10 min.", "UppASD, classical Heisenberg Monte Carlo temperature scan with the model's ground state and spin waves (2 spins and 24 couplings per cell, supercells of some thousands of spins): 20 s on 16 vCPUs (AMD EPYC).", "Together these used 47 vCPU-minutes."]}}